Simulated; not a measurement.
{"formula": "Nd3CoAlS7", "space_group": "P6_3", "property": "vacancy", "of": {"defect": "Co vacancy", "charge": 0}, "method": {"name": "r²SCAN supercell, relaxed in a fixed cell", "program": "our DFT code", "known_error": "In 25 pure metals the vacancy's energy was 0.3 eV from the measured one on average and up to 1.1 eV off, and five vacancies other than O's in compounds with a gap were 0.2 to 1.1 eV too low; no alloy or metallic compound was checked, and of magnetic compounds only two oxides, whose O vacancies were 0.3 and 0.9 eV too high."}, "notes": ["Only the neutral defect was calculated, though in a crystal with a gap a charged one may cost less.", "The remaining notes are on the crystal's structure and ground state.", "Nd is calculated as trivalent, with its 4f electrons held in the core, so their moment and levels are left out. Its PAW file is pslibrary's, regenerated with an added f projector that was set by agreement with VASP.", "r²SCAN can choose the wrong magnetic order, or give one to a crystal that really has none."], "caution": "The crystal's structure or ground state is in some doubt; see the notes after the results.", "values": {"formation_energy_with_its_atom_put_in_its_element_eV": null, "element_as": null, "change_of_net_moment_without_4f_moments_muB": null}, "structure": {"cell": {"a": 9.903, "c": 6.196}, "sites": [["Nd", "6c", 0.153, 0.3765, 0], ["Co", "2a", 0, 0, 0.3145], ["Al", "2b", "1/3", "2/3", 0.4237], ["S", "2b", "1/3", "2/3", 0.7826], ["S", "6c", 0.0961, 0.23, 0.5806], ["S", "6c", 0.095, 0.5719, 0.278]], "relaxed_in": "r²SCAN", "starting_structure": "a calculated one from the Materials Project"}, "ground_state": {"method": "r²SCAN", "program": "our DFT code", "energy_above_hull_meV_per_atom": 12, "magnetic_order_without_4f_moments": "antiferromagnetic", "kind_of_order_is_decided_in_this_method": false}, "notes_on_the_results": {"notes": ["Its energy isn't settled. It changes the moments of atoms over 5.1 Å away by up to 2.4 μB, so the supercell has left the crystal's magnetic state. In a supercell of 96 atoms that repeats every 11.7 Å, the calculation gave 0.70 eV for the vacancy, against ferromagnetic fcc Co (space group Fm-3m, lower in r²SCAN than its usual form). Relaxed again without the vacancy, the supercell stays 0.09 eV above the undistorted crystal, so the vacancy is set against the undistorted one, with only 0.05 eV taken off for that. The cell's net moment changed by 11.00 μB. A lone vacancy's energy in this crystal may be very different, so nothing here counts as a value. A learned potential (PET-OMat) gave DFT its first guess. Four further starting structures for DFT had a new bond between two of the vacancy's anions. Those gave no clearly lower form.", "The remaining notes are on the crystal's structure and ground state.", "In its magnetic order, a distortion shifts atoms by up to 0.02 Å, which is averaged out in the structure that is given.", "Without a U, the gap in r²SCAN of a compound with moments on an open d shell can be several times too narrow."]}, "run_times": {"this_property": ["The learned potential PET-OMat, relaxations of a supercell with a vacancy (95 atoms, 1 defect position): 70 s on 16 vCPUs (AMD EPYC).", "Our DFT code, r²SCAN relaxation in a fixed cell, 7 runs (9 k-points, spin-polarised): from 4.0 min (95 atoms, 8 steps) to 13 min (95 atoms, 13 steps) on 16 vCPUs (AMD EPYC), summing to 49 min.", "Our DFT code, r²SCAN single point, 5 runs (spin-polarised): from 41 s (48 atoms, 18 k-points) to 8.8 min (96 atoms, 24 k-points) on 16 vCPUs (AMD EPYC), summing to 20 min.", "Together these used 19 vCPU-hours.", "Its runs, timed or not, include those on the perfect crystal, but not any shared ones behind its element's energy."]}}